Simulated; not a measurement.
{"formula": "Ca2Pd2Si", "space_group": "Fdd2", "property": "relaxed structure and formation energy", "method": {"name": "r²SCAN", "program": "dft", "known_error": "On alloys and other crystals with few anions or none in our tests, it missed measured formation enthalpies by 0.05 eV per atom and volumes by 1.5% on average. Its competing phases and elements may have used one too. Put on one zero, their energies agreed within 0.13 meV per atom in nine of ten, but about one magnetic run in fifty ended in another state."}, "notes": ["A learned potential took the relaxation's first steps, and DFT finished it. No distortion of lower symmetry was looked for, except any that an order of spins or orbitals brings, so the crystal may be unstable against one.", "The hull is built from a list of measured and predicted phases of these elements, in the same method. Most of those were relaxed by a learned potential and then loosely by DFT, which in a few left the potential's cell as it was.", "In our tests the cohesive energies of 22 transition metals missed by 0.4 eV per atom on average, and a compound carries its elements' errors in proportion.", "The states at the Fermi level are averaged over about 0.1 eV.", "The formation energy is relative to fcc Ca, fcc Pd (ferromagnetic in r²SCAN, unlike the real metal; the moments lower that metal by about 10 meV per Pd atom) and diamond Si.", "Our list of phases has no other structure of this formula, so none was compared."], "values": {"formation_energy_eV_per_atom": -0.829, "energy_above_hull_meV_per_atom": 0, "cohesive_energy_eV_per_atom": 4.24, "band_gap_eV": 0.0, "states_at_fermi_level_per_eV_per_atom": 0.25, "unenhanced_sommerfeld_coefficient_mJ_per_K2_per_mol_of_atoms": 0.6, "density_g_per_cm3": 5.08, "volume_Å3_per_atom": 21.0, "magnetic_order": "none", "dimensions_of_bonding": 3, "is_polar": true, "nearest_neighbours_Å": {"Pd–Si": 2.43, "Ca–Pd": 3.0}, "neighbours": {"Ca": "6 Pd at 3.00 to 3.18 Å, 4 Si at 3.20 to 3.55 Å and 5 Ca (2 at 3.55, 1 at 3.58 and 2 at 3.70 Å)", "Pd": "2 Si at 2.43 and 2.47 Å (151° apart), 2 Pd at 2.85 Å and 6 Ca at 3.00 to 3.18 Å", "Si": "4 Pd (2 at 2.43 and 2 at 2.47 Å) and 8 Ca at 3.20 to 3.55 Å [distorted icosahedron]"}, "lowest_mixture_of_other_formulas": [{"formula": "Ca4Pd4Si3", "space_group": "C2/c", "share_of_atoms": 0.367, "formation_energy_eV_per_atom": -0.845, "structure_is_from": "the Materials Project"}, {"formula": "Ca10Pd7Si3", "space_group": "P6_3/mcm", "share_of_atoms": 0.333, "formation_energy_eV_per_atom": -0.73, "structure_is_by_analogy": true}, {"formula": "Ca2Pd3Si", "space_group": "R-3m", "share_of_atoms": 0.3, "formation_energy_eV_per_atom": -0.824, "structure_is_by_analogy": true}], "energy_above_that_mixture_meV_per_atom": -29}, "structure": {"cell": {"a": 9.905, "b": 15.155, "c": 5.597}, "sites": [["Ca", "16b", 0.0839, 0.2033, 0], ["Pd", "16b", 0.0925, 0.1276, 0.4958], ["Si", "8a", 0, 0, 0.2769]], "relaxed_in": "r²SCAN", "before_relaxation": {"source": "a calculated one, made by putting other elements into a structure from the Materials Project or the Crystallography Open Database and relaxing it with the learned potential PET-OMat", "space_group": "Fdd2", "cell": {"a": 9.923, "b": 15.358, "c": 5.63}, "sites": [["Ca", "16b", 0.0843, 0.2031, 0], ["Pd", "16b", 0.0929, 0.1281, 0.494], ["Si", "8a", 0, 0, 0.2835]]}}, "notes_on_the_results": {"notes": ["The relaxed crystal is itself among the listed phases, one built by analogy with a form of Ca₂Pd₂Ge.", "No lower state came from starting with parallel spins.", "It has no gap, as the valence and conduction bands overlap, by at least 0.37 eV."]}, "run_times": {"relaxation_and_ground_state": ["The learned potential PET-MAD, first guess at the structure, which DFT may not use (10 atoms): 12 s on 4 vCPUs (AMD EPYC).", "r²SCAN single point, 5 runs (10 atoms): from 19 s (160 k-points, light settings) to 41 s (480 k-points) on 4 vCPUs (AMD EPYC), summing to 2.5 min.", "r²SCAN relaxation (10 atoms, 192 k-points, 5 steps): 14 s on 16 vCPUs (AMD EPYC).", "r²SCAN single point with band energies, 2 runs (10 atoms, 240 k-points): 21 s (bands at 195 k-points) and 38 s (bands at 604 k-points) on 16 vCPUs (AMD EPYC).", "r²SCAN single point with band energies, 2 runs (10 atoms, 240 k-points): 33 s (bands at 57 k-points) and 33 s (bands at 27 k-points) on 4 vCPUs (AMD EPYC).", "Together these used 35 vCPU-minutes."]}}